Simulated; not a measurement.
{"formula": "TbFe2Si2", "space_group": "I4/mmm", "property": "electric field gradients and quadrupole couplings", "method": {"name": "r²SCAN", "program": "our DFT code", "known_error": "In our tests on 74 crystals, none a known magnet or with a U, 83 quadrupole couplings lay typically 10% from the measured ones, but small ones can be far off, and in four salts with nearly degenerate d orbitals Fe's Mössbauer splittings were mostly 1.6 to 3 times too large."}, "notes": ["The gradients are for atoms at rest. Vzz is the tensor's principal value of largest size.", "The gradients are those of the magnetic state, whose order, uneven filling of the orbitals or slight distortion can give a site a gradient or an asymmetry that the structure's symmetry forbids. Where it makes a site's atoms differ, the largest is given.", "In our tests on five metals of lanthanides with 4f in the core, each relaxed in both codes, our DFT code's and VASP's gradients at atoms other than the lanthanide and Pt differed by up to a quarter, and small ones and their asymmetries by more.", "The remaining notes are on the crystal's structure and ground state.", "Tb is calculated as trivalent, with its 4f electrons held in the core, so their moment and levels are left out. Its PAW file is pslibrary's, regenerated with an added f projector that was set by agreement with VASP.", "r²SCAN can give a metal moments that are too large, or that the real one lacks, and can choose the wrong order."], "caution": "Some of these results are doubtful; see the notes after them.", "values": {"sites": {"Tb": {"Vzz_1e21_V_per_m2": null}, "Fe": {"Vzz_1e21_V_per_m2": -1.06, "asymmetry": 0.0, "Vzz_axis": "along c"}, "Si": {"Vzz_1e21_V_per_m2": 1.56, "asymmetry": 0.0}}}, "structure": {"cell": {"a": 3.87, "c": 10.448}, "sites": [["Tb", "2a", 0, 0, 0], ["Fe", "4d", 0, 0.5, 0.25], ["Si", "4e", 0, 0, 0.3855]], "relaxed_in": "r²SCAN", "starting_structure": "a calculated one from the Materials Project"}, "ground_state": {"method": "r²SCAN", "program": "our DFT code", "energy_above_hull_meV_per_atom": 0, "magnetic_order_without_4f_moments": "ferromagnetic"}, "notes_on_the_results": {"notes": ["In 10²¹ V/m², Vzz comes out as −2.54 (asymmetry 0.00) at Tb. That isn't given as a value, since the 4f electrons are frozen as a round shell, which leaves out their own gradient.", "By Löwdin's projections, Fe's d orbitals hold 6.76 electrons, and dxy + dx²−y² − (dxz + dyz)/2 − dz² is −0.08, with z along the axis of Vzz. These counts move charge from anions to cations, so they compare only between sites with like neighbours, and to about 0.03 electron. A positive imbalance makes Vzz more positive, but uneven p orbitals, which aren't counted, often outweigh it.", "At Si, a coarser mesh of k-points may change the gradient by up to a quarter, or by 0.04 × 10²¹ V/m² where it is small."]}, "run_times": {"this_property": ["Our DFT code, r²SCAN single point with electric field gradients (5 atoms, 5,400 k-points, spin-polarised): 27 s on 16 vCPUs (AMD EPYC).", "Our DFT code, r²SCAN single point with electric field gradients (5 atoms, 2,304 k-points, spin-polarised): 47 s on 4 vCPUs (AMD EPYC).", "Our DFT code, r²SCAN single point (5 atoms, 1,125 k-points, spin-polarised): 29 s on 4 vCPUs (AMD EPYC).", "Together these used 12 vCPU-minutes."]}}